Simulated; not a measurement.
{"series": "Ru adatoms on W(110), under strain", "what_changes": "the biaxial strain", "about": "These values are gathered from the members' own records, and the series may have further members that aren't given here. A pair of members is compared in the methods that have both. The methods disagree on it if two put it in opposite orders, each by more than any stated margin, and it's otherwise too close to tell if one is within that margin. Signs are counted likewise. A percentage is null where the mean size is within the margin. Agreement between methods doesn't show that they're right.", "quantities": [{"quantity": "barrier for hopping, in the easiest direction, in eV", "methods_and_checks": [{"for": ["3% of biaxial compression", "1.5% of biaxial compression", "1.5% of biaxial tension", "3% of biaxial tension"], "about": "Plane-wave PAW in the DFT code. Sites and paths were searched on a learned potential that was corrected to each member's first method, and were converged in every semilocal one, while any hybrid's values are single points. A barrier for hopping is the highest saddle on the lowest route that was found from the adatom's lowest site to a copy of it, less that site's energy. On flat faces, mostly of metals, r²SCAN+rVV10's barriers have a median error of 26% against 87 measurements, which misses our mark of 20%. No strained, capped, alloyed or partly covered metal was among them."}, {"for": ["no strain"], "about": "Plane-wave PAW in the DFT code. Sites and paths were searched on a learned potential that was corrected to each member's first method, and were converged in every semilocal one, while any hybrid's values are single points. A barrier for hopping is the highest saddle on the lowest route that was found from the adatom's lowest site to a copy of it, less that site's energy. On flat faces, mostly of metals, r²SCAN+rVV10's barriers have a median error of 26% against 87 measurements, which misses our mark of 20%."}], "members": [{"member": "3% of biaxial compression", "r²SCAN+rVV10": 0.913, "PBEsol": 0.906, "RPBE": 0.843}, {"member": "1.5% of biaxial compression", "r²SCAN+rVV10": 0.893, "PBEsol": 0.89, "RPBE": 0.827}, {"member": "no strain", "r²SCAN+rVV10": 0.876, "PBEsol": 0.876, "RPBE": 0.814}, {"member": "1.5% of biaxial tension", "r²SCAN+rVV10": 0.865, "PBEsol": 0.866, "RPBE": 0.802}, {"member": "3% of biaxial tension", "r²SCAN+rVV10": 0.857, "PBEsol": 0.862, "RPBE": 0.794}], "agreement": {"margin": 0.02, "all methods": {"on_each_member's_sign": {"agree": 5, "disagree": 0}, "on_each_pair's_order": {"agree": 5, "disagree": 0, "too_close_to_tell": 5}}, "PBEsol against r²SCAN+rVV10": {"on_each_member's_sign": {"agree": 5, "disagree": 0}, "on_each_pair's_order": {"agree": 5, "disagree": 0, "too_close_to_tell": 5}, "mean_difference": -0.0008, "mean_absolute_difference_as_percent_of_the_mean_size": 0.4, "mean_absolute_difference_in_changes_between_members_as_percent_of_their_mean_size": 20.0}, "RPBE against r²SCAN+rVV10": {"on_each_member's_sign": {"agree": 5, "disagree": 0}, "on_each_pair's_order": {"agree": 5, "disagree": 0, "too_close_to_tell": 5}, "mean_difference": -0.0648, "mean_absolute_difference_as_percent_of_the_mean_size": 7.4, "mean_absolute_difference_in_changes_between_members_as_percent_of_their_mean_size": 13.6}}}, {"quantity": "adsorption energy, in eV", "methods_and_checks": ["Plane-wave PAW in the DFT code. Sites and paths were searched on a learned potential that was corrected to each member's first method, and were converged in every semilocal one, while any hybrid's values are single points. An adsorption energy is from the clean slab and the free atom, and is negative where the atom binds. Against 26 measured adsorption energies of metal atoms, nearly all on metals, r²SCAN+rVV10's median error is 26% (0.53 eV; always guessing the measured median gives 15%), and it binds too strongly in 21. That misses our mark of 10%."], "members": [{"member": "3% of biaxial compression", "r²SCAN+rVV10": -6.591, "PBEsol": -7.507, "RPBE": -6.128}, {"member": "1.5% of biaxial compression", "r²SCAN+rVV10": -6.665, "PBEsol": -7.578, "RPBE": -6.182}, {"member": "no strain", "r²SCAN+rVV10": -6.701, "PBEsol": -7.64, "RPBE": -6.224}, {"member": "1.5% of biaxial tension", "r²SCAN+rVV10": -6.736, "PBEsol": -7.682, "RPBE": -6.26}, {"member": "3% of biaxial tension", "r²SCAN+rVV10": -6.751, "PBEsol": -7.696, "RPBE": -6.266}], "agreement": {"margin": 0.02, "all methods": {"on_each_member's_sign": {"agree": 5, "disagree": 0}, "on_each_pair's_order": {"agree": 9, "disagree": 0, "too_close_to_tell": 1}}, "PBEsol against r²SCAN+rVV10": {"on_each_member's_sign": {"agree": 5, "disagree": 0}, "on_each_pair's_order": {"agree": 9, "disagree": 0, "too_close_to_tell": 1}, "mean_difference": -0.932, "mean_absolute_difference_as_percent_of_the_mean_size": 13.9, "mean_absolute_difference_in_changes_between_members_as_percent_of_their_mean_size": 24.3}, "RPBE against r²SCAN+rVV10": {"on_each_member's_sign": {"agree": 5, "disagree": 0}, "on_each_pair's_order": {"agree": 9, "disagree": 0, "too_close_to_tell": 1}, "mean_difference": 0.477, "mean_absolute_difference_as_percent_of_the_mean_size": 7.1, "mean_absolute_difference_in_changes_between_members_as_percent_of_their_mean_size": 13.0}}}]}